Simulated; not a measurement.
{"formula": "BaGaAs", "space_group": "C2/m", "property": "Bader charges", "method": {"name": "r²SCAN+rVV10, with Bader's analysis of the density", "program": "our DFT code", "known_error": "In our tests on over 100 crystals, our DFT code's and VASP's mean charges of an element differed by 0.01 e in the median, and by about 0.3 e at most, in perchlorates, where our DFT code's match a calculation with all the electrons."}, "notes": ["A Bader charge is not an oxidation state: in a salt it's usually smaller, and in an alloy it also counts how the atoms share the space.", "Our own script averages the atoms' charges, and gives any maximum of the density on a bond between two like atoms of a non-metal or metalloid to those atoms.", "Electrons between the atoms, as in an electride, count as an atom's unless the density has a maximum there."], "values": {"mean_charges_e": {"Ba": 1.28, "Ga": -0.04, "As": -1.24}, "mean_basin_volumes_Å3": {"Ba": 28.1, "Ga": 22.5, "As": 34.1}}, "structure": {"cell": {"a": 12.659, "b": 4.096, "c": 8.894, "beta": 132.62}, "sites": [["Ba", "4i", 0.2142, 0, 0.2097], ["Ga", "4i", 0.0353, 0, 0.404], ["As", "4i", 0.4867, 0, 0.2082]], "relaxed_in": "r²SCAN+rVV10", "starting_structure": "a calculated one from the Open Quantum Materials Database"}, "ground_state": {"method": "r²SCAN+rVV10", "program": "our DFT code", "energy_above_hull_meV_per_atom": 55, "magnetic_order": "none"}, "run_times": {"this_property": ["Our DFT code, r²SCAN+rVV10 single point with Bader charges (6 atoms, 576 k-points): 13 s on 16 vCPUs (AMD EPYC)."]}}